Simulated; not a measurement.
{"material": "amorphous Sn₆₅In₂₈Ga₇ oxide", "nominal_atomic_percent": {"Ga": 2.48, "In": 9.91, "O": 64.6, "Sn": 23.01}, "how_its_cells_were_made": "The learned potential PET-MAD-S 1.6 cooled 6 melts of about 100 atoms (starting temperature 3300 to 4000 K) at 73 to 240 K/ps, with its pressure corrected to DFT's, to 45% of their starting temperature, and then to 300 K in a few ps. VASP, in r²SCAN+rVV10 without spin, then relaxed each glass's atoms and volume at 0 K. Springs kept the hot anions from pairing. So fast a quench leaves more disorder than a real glass has, and the composition may really crystallise or unmix.", "cell": "Number 1 of 6. One cell's values scatter about the glass's.", "atoms_in_the_cell": {"Ga": 2, "In": 10, "O": 64, "Sn": 23}, "structure": {"method": "A learned potential's quench, last relaxed in r²SCAN+rVV10 by our DFT code.", "cubic_cell_side_angstrom": 10.831, "positions_angstrom": {"Ga": [[9.76, 3.19, 5.08], [9.5, 5.71, 7.18]], "In": [[4.82, 5.44, 7.25], [10.26, 9.17, 7.9], [1.55, 6.67, 6.53], [7.79, 4.6, 1.7], [9.65, 2.42, 8.03], [2.78, 10.4, 7.66], [4.54, 7.73, 10.0], [4.09, 8.41, 5.26], [1.73, 1.65, 10.25], [5.53, 2.43, 8.92]], "O": [[3.65, 5.81, 0.44], [1.12, 4.86, 8.01], [2.21, 8.93, 6.25], [0.51, 5.35, 0.03], [9.31, 1.23, 4.4], [7.53, 10.31, 3.13], [3.93, 6.19, 3.53], [10.09, 5.75, 2.28], [3.99, 10.72, 5.44], [8.92, 8.08, 1.78], [0.21, 2.68, 6.46], [3.54, 8.47, 0.85], [9.4, 0.3, 7.92], [4.63, 0.14, 2.41], [8.67, 8.1, 5.01], [5.77, 4.9, 2.01], [7.71, 6.34, 7.13], [2.84, 8.54, 3.54], [2.46, 7.25, 9.29], [5.37, 9.04, 6.89], [2.58, 3.56, 10.7], [2.12, 10.69, 0.46], [7.76, 2.0, 9.3], [5.9, 0.28, 8.42], [9.73, 5.12, 5.41], [7.81, 3.45, 3.92], [5.93, 4.06, 10.25], [6.02, 1.51, 4.47], [3.58, 4.1, 8.22], [8.14, 6.04, 0.0], [5.3, 4.61, 5.13], [9.11, 4.56, 8.55], [3.87, 3.02, 2.66], [1.97, 4.83, 5.56], [8.08, 8.78, 8.25], [3.13, 2.63, 5.15], [1.13, 9.98, 8.8], [8.41, 10.63, 10.72], [1.1, 2.19, 1.47], [7.51, 10.22, 5.95], [3.61, 6.78, 6.47], [5.33, 2.1, 6.81], [0.05, 3.16, 3.57], [10.57, 9.94, 3.22], [10.63, 9.88, 5.87], [7.1, 2.32, 1.35], [10.54, 2.02, 9.87], [5.98, 9.35, 0.32], [3.78, 9.69, 9.44], [5.73, 6.6, 8.84], [8.42, 2.76, 6.36], [10.47, 8.27, 9.99], [9.33, 1.05, 1.9], [0.61, 7.32, 4.5], [1.86, 0.46, 3.87], [4.45, 1.7, 10.68], [10.57, 7.18, 7.3], [7.8, 6.05, 3.29], [5.98, 7.6, 4.83], [1.04, 7.76, 1.26], [6.41, 4.16, 7.65], [9.4, 3.65, 0.93], [2.42, 1.6, 8.13], [1.92, 5.12, 2.54]], "Sn": [[7.75, 10.68, 8.84], [10.02, 6.9, 0.52], [7.17, 8.16, 6.51], [6.63, 3.21, 5.71], [7.62, 1.57, 3.12], [9.62, 6.6, 4.03], [1.61, 8.86, 10.41], [9.06, 10.07, 4.65], [0.4, 4.09, 1.69], [2.07, 3.29, 6.96], [1.21, 9.31, 4.48], [3.08, 4.34, 4.02], [7.68, 9.47, 1.32], [3.8, 1.2, 3.83], [2.17, 5.26, 9.69], [4.21, 10.55, 0.52], [2.72, 7.03, 2.08], [4.44, 3.79, 0.8], [7.3, 5.31, 9.13], [8.84, 1.89, 0.18], [5.91, 5.95, 3.74], [0.2, 1.17, 2.97], [5.74, 0.2, 6.35]]}}, "density": {"method": "The volume that VASP's r²SCAN+rVV10 gave after the learned potential's quench.", "known_error": "It was 4% from the measured density (root mean square) in 45 oxide glasses and dense films.", "g_per_cm3": 6.59}, "thermal_conductivity": {"method": "Calculated by the harmonic theory of Allen and Feldman, in r²SCAN+rVV10 without spin, by our plane-wave PAW DFT code. That relaxed the cell's atoms again at its volume, to 0.003 eV/Å, and found its force constants by perturbation theory, at 500 eV and Γ. They were interpolated to 4×4×4 wavevectors, with the long-ranged forces of the Born charges. A mode's diffusivity sums its couplings to the others by the heat flux, and we gave that sum's delta function a Gaussian's standard deviation of 1.1 meV, which is four spacings of the lower half of the modes. The modes have Bose–Einstein statistics, and the structure is frozen at every temperature. Anharmonicity, the long free paths of sound waves, any electrons' heat and a film's interfaces are left out.", "known_error": "It usually reads low, and it failed its check on films. For about 55 bulk oxide glasses at room temperature, it gave a median 0.8 of the measured value, and 0.65 to 1.1 for eight in ten. About a quarter of those were measured as diffusivities, which we multiplied by our own heat capacities. For 19 oxide and nitride films the median was 0.8 too, but that range was 0.5 to 1.6, and it predicted the changes between one laboratory's films no better than assuming none. In–Zn and In–Ga–Zn oxides read 0.45 to 0.75, and no oxide of Hf or Zr could be checked. Other temperatures are nearly unchecked, and the cold values can be much lower still, as Si₃N₄'s was at 100 K.", "cautions": ["Some of these results are doubtful; see the notes after them."], "at_300_k_w_per_m_k": 0.808, "along_x_y_and_z_at_300_k_w_per_m_k": [0.838, 0.809, 0.778], "by_temperature_w_per_m_k": {"100 K": 0.443, "150 K": 0.587, "200 K": 0.687, "250 K": 0.758, "300 K": 0.808, "400 K": 0.87, "500 K": 0.903, "600 K": 0.923}, "notes_on_the_results": {"cautions": ["In this cell, some interpolated modes away from Γ are imaginary, and are left out."]}}, "dielectric_response": {"method": "Perturbation theory in r²SCAN+rVV10 by our DFT code, on a shifted 2×2×2 mesh, with the ions' part from the harmonic modes at Γ. One soft mode can dominate that part in a cell.", "known_error": "These weren't themselves checked against measurements. In 356 oxide cells both constants were a median 2% above those of a method in VASP, whose static constant erred by about 25% against measured oxides. That one was 1.6 to 1.8 times too high for five of nine films with much La or Zr, and only 0.4 to 0.6 of the four highest measured constants, those of Nb₂O₅, SrTa₂O₆, LaLuO₃ and a bismuth borate.", "electronic_dielectric_constant": 4.35, "static_dielectric_constant": 16.7, "mean_born_charges_e": {"Ga": 3.14, "In": 3.36, "O": -2.08, "Sn": 4.06}}, "notes_on_the_results": {"remarks": ["1 of the 6 melts showed Bragg peaks at first, and ended amorphous only when cooled again, faster."]}, "run_times": ["r²SCAN+rVV10 relaxation, perturbation theory with a field and Allen–Feldman sums in our DFT code (99 atoms): 660 s on 16 vCPUs (AMD EPYC)."]}